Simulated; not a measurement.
{"formula": "K3Ac3US8", "space_group": "R-3m", "property": "altermagnetism and spin splitting", "method": {"name": "r²SCAN+rVV10", "program": "dft", "known_error": "Its classing of a given order agreed with a second analysis for all 137 antiferromagnets in our tests, so it is as sure as the calculated order and structure."}, "notes": ["These values belong to the calculated collinear order, which may well not be the real one, and another order would have others.", "The values leave out spin–orbit coupling.", "The remaining notes are on the crystal's structure and ground state.", "A partly filled 5f shell has several states in r²SCAN, and a calculation can end in one that is up to 0.1 eV per atom above the lowest, with another gap and another ranking of the magnetic orders.", "The moments on uranium are the spins alone, without the orbital moment, which opposes the spin and is usually as large or larger. The real moments on uranium, and their order, may be quite different, or they may vanish.", "r²SCAN puts the filled 5f levels of uranium too high and the empty ones too low, so the real gap may be much wider than r²SCAN's.", "r²SCAN+rVV10 can choose the wrong magnetic order, or give one to a crystal that really has none."], "structure": {"cell": {"a": 8.691, "c": 21.882}, "sites": [["K", "9d", 0.5, 0, 0.5], ["Ac", "9e", 0.5, 0, 0], ["U", "3a", 0, 0, 0], ["S", "6c", 0, 0, 0.2602], ["S", "18h", 0.1538, 0.8462, 0.0675]], "relaxed_in": "r²SCAN+rVV10", "starting_structure": "a calculated one from the Alexandria database"}, "values": {"is_altermagnet": false, "largest_spin_moment_within_a_sphere_μB": 1.92}, "ground_state": {"method": "r²SCAN+rVV10", "program": "dft", "energy_above_hull_meV_per_atom": 54, "magnetic_order": "antiferromagnetic", "kind_of_order_is_decided_in_this_method": false}, "notes_on_the_results": {"notes": ["In the calculated order, spins are opposed in 2/3 of the U–U pairs at 8.69 Å and in 1/3 at 8.85 Å. The real crystal's pattern can be another.", "It isn't an altermagnet, since a translation takes one spin's atoms to the other's, which makes the two spins' bands the same at every k-point. None of the orders that were searched is one."]}}